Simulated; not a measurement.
{"material": "amorphous Zr₀.₇Al₀.₃O₁.₈₅ on Ge", "family": "amorphous insulators on silicon, germanium and other cubic channels", "design": {"channel": "Ge", "host": "Zr", "guest": "Al", "share": 0.3, "nitrogen": 0}, "what": "one periodic stack of amorphous Zr₀.₇Al₀.₃O₁.₈₅ and Ge(001), with two interfaces", "formula": "Al14Zr32Ge88O101", "method": "A stack is periodic, with two abrupt interfaces on Ge(001), and has no native oxide, interlayer, hydrogen or fixed charge. The insulator has just enough extra anions to take the electrons of the faces' cut bonds. The insulator was melted and quenched between the faces by the learned potential PET-MAD, with every mass set to 25 u, under restraints that keep the channel whole, its back bonds free of anions, the anions apart and the film unpolarised. Then r²SCAN relaxed it for up to about eight steps at one k-point, with the channel's inner planes held, and lined up the two sides by the potentials at their atoms. The insulator's edges are medians over 6 cells of the glass alone, which PET-MAD quenched and r²SCAN relaxed. They are from PBE0 with 1/ε∞ of exact exchange, in one snapshot of PET-MAD's zero-point and 300 K vibrations. The channel's edges are HSE06's at r²SCAN's lattice, with the valence edge raised as spin–orbit coupling raises r²SCAN's. The code is our DFT code, but for the channel's lattice and spin–orbit shift and the glass's ε∞, which are VASP's.", "check_against_measurements": {"summary": "This method failed its check, against internal photoemission from one group on 12 channels and photoemission from seven groups on silicon. Between channels, a change in the insulator's conduction edge over the channel's valence edge was 0.68 eV off (root mean square), where 0.5 was allowed and predicting no change gives 0.70. A change of insulator was 0.69 eV off for electrons, against 0.64, and 0.87 for holes, against 0.92. Without silica, both were about twice as far off as predicting no change. Against internal photoemission, the conduction edges of insulators other than silica lay 0.5 eV too low on silicon, on average, and 0.5 eV too high on germanium. Barriers for holes were 0.7 eV too high on average, and Al₂O₃'s and HfO₂'s on silicon 0.9 to 2.3 eV too high. Nine of the alloy channels weren't compared, SiGe among them. The channel's gap, which the barrier for electrons subtracts, is unchecked, as are the density, the permittivity and the bonds.", "properties": {}}, "caveats": ["The potential feels no long-range field, and it sets where the ions near the interface end up, and so the interface's dipole. Melting eight pairs again in r²SCAN moved their mean barriers by up to 0.7 eV, and the standard errors leave that out.", "A stack has a gap if r²SCAN gives it over 0.3 eV at its one k-point. The others are averaged in, and the mean is unsound if they are the majority.", "By our own rule, a cell is partly crystallised if its cations' strongest Bragg peak is over half a perfect crystal's. Glassy ones have 0.15 to 0.4 of it, and some lie between.", "The hybrid's gaps of these glasses can miss those of real films by about 2 eV either way. Silica's is 9.9 eV against a measured 8.9 (Afanas'ev and Stesmans, 2000)."], "this_stack": {"electron_barrier_ev": 2.594, "hole_barrier_ev": 2.819, "r2scan_gap_at_one_k_point_ev": 0.398}, "mean_of_all_stacks": {"electron_barrier_ev": 2.388, "hole_barrier_ev": 3.024, "percent_with_a_gap": 100.0}, "partly_crystallised": false, "strongest_bragg_peak_of_the_cations": 0.197, "mean_atom_of_the_channel_faces": {"bonds_to_insulator_anions": 1.938, "bonds_to_insulator_cations": 0.0, "bonds_along_the_face": 0.125, "share_with_under_four_bonds": 0.062}, "largest_force_left_ev_angstrom": 0.697, "quench_ps": 13.8, "structure_from_learned_potential": {"lattice_angstrom": [[11.361, 0.0, 0.0], [0.0, 11.361, 0.0], [0.0, 0.0, 31.678]], "sites_fractional": [["Ge", 0.9676, 0.9826, 0.46], ["Ge", 0.3076, 0.2976, 0.4404], ["Ge", 0.0065, 0.4771, 0.4544], ["Ge", 0.2731, 0.762, 0.4453], ["Ge", 0.485, 0.9751, 0.4461], ["Ge", 0.7747, 0.2789, 0.4632], ["Ge", 0.4605, 0.4596, 0.4382], ["Ge", 0.7809, 0.7581, 0.4394], ["Ge", 0.1326, 0.3714, 0.4033], ["Ge", 0.3772, 0.1212, 0.4027], ["Ge", 0.12, 0.8837, 0.4092], ["Ge", 0.3753, 0.6212, 0.3979], ["Ge", 0.6368, 0.3697, 0.4062], ["Ge", 0.8744, 0.1313, 0.409], ["Ge", 0.6329, 0.8751, 0.4016], ["Ge", 0.898, 0.6143, 0.4027], ["Ge", 0.002, 0.2465, 0.3605], ["Ge", 0.2453, 0.9996, 0.3599], ["Ge", 0.0096, 0.7532, 0.3597], ["Ge", 0.2447, 0.5003, 0.3565], ["Ge", 0.5073, 0.2477, 0.3594], ["Ge", 0.7551, 0.0074, 0.3599], ["Ge", 0.5039, 0.7515, 0.358], ["Ge", 0.7544, 0.5013, 0.3603], ["Ge", 0.125, 0.125, 0.3138], ["Ge", 0.375, 0.375, 0.3138], ["Ge", 0.125, 0.625, 0.3138], ["Ge", 0.375, 0.875, 0.3138], ["Ge", 0.625, 0.125, 0.3138], ["Ge", 0.875, 0.375, 0.3138], ["Ge", 0.625, 0.625, 0.3138], ["Ge", 0.875, 0.875, 0.3138], ["Ge", 0.0, 0.0, 0.269], ["Ge", 0.25, 0.25, 0.269], ["Ge", 0.0, 0.5, 0.269], ["Ge", 0.25, 0.75, 0.269], ["Ge", 0.5, 0.0, 0.269], ["Ge", 0.75, 0.25, 0.269], ["Ge", 0.5, 0.5, 0.269], ["Ge", 0.75, 0.75, 0.269], ["Ge", 0.125, 0.375, 0.2241], ["Ge", 0.375, 0.125, 0.2241], ["Ge", 0.125, 0.875, 0.2241], ["Ge", 0.375, 0.625, 0.2241], ["Ge", 0.625, 0.375, 0.2241], ["Ge", 0.875, 0.125, 0.2241], ["Ge", 0.625, 0.875, 0.2241], ["Ge", 0.875, 0.625, 0.2241], ["Ge", 0.0, 0.25, 0.1793], ["Ge", 0.25, 0.0, 0.1793], ["Ge", 0.0, 0.75, 0.1793], ["Ge", 0.25, 0.5, 0.1793], ["Ge", 0.5, 0.25, 0.1793], ["Ge", 0.75, 0.0, 0.1793], ["Ge", 0.5, 0.75, 0.1793], ["Ge", 0.75, 0.5, 0.1793], ["Ge", 0.125, 0.125, 0.1345], ["Ge", 0.375, 0.375, 0.1345], ["Ge", 0.125, 0.625, 0.1345], ["Ge", 0.375, 0.875, 0.1345], ["Ge", 0.625, 0.125, 0.1345], ["Ge", 0.875, 0.375, 0.1345], ["Ge", 0.625, 0.625, 0.1345], ["Ge", 0.875, 0.875, 0.1345], ["Ge", 0.005, 0.9949, 0.0904], ["Ge", 0.2579, 0.2433, 0.0875], ["Ge", 0.9998, 0.4973, 0.0896], ["Ge", 0.2566, 0.7468, 0.088], ["Ge", 0.505, 0.9899, 0.0884], ["Ge", 0.7549, 0.2502, 0.0876], ["Ge", 0.5061, 0.4935, 0.0866], ["Ge", 0.76, 0.7415, 0.09], ["Ge", 0.1255, 0.369, 0.0457], ["Ge", 0.3746, 0.1025, 0.0421], ["Ge", 0.1337, 0.8779, 0.0448], ["Ge", 0.3784, 0.6147, 0.0417], ["Ge", 0.6303, 0.3662, 0.0383], ["Ge", 0.8851, 0.122, 0.0463], ["Ge", 0.6293, 0.8557, 0.0446], ["Ge", 0.8595, 0.5995, 0.043], ["Ge", 0.0294, 0.2234, 0.9993], ["Ge", 0.2414, 0.001, 0.9875], ["Ge", 0.021, 0.7192, 0.0113], ["Ge", 0.2293, 0.5064, 0.999], ["Ge", 0.5201, 0.2057, 0.9968], ["Ge", 0.7438, 0.0052, 0.0063], ["Ge", 0.5291, 0.7049, 0.9955], ["Ge", 0.7084, 0.4679, 0.9729], ["O", 0.0259, 0.9573, 0.7623], ["Zr", 0.1702, 0.4361, 0.6289], ["O", 0.9048, 0.7032, 0.7767], ["Zr", 0.1386, 0.7823, 0.623], ["O", 0.4701, 0.3746, 0.5591], ["O", 0.6985, 0.0675, 0.7304], ["O", 0.3388, 0.4509, 0.7234], ["O", 0.7492, 0.2795, 0.7745], ["O", 0.6005, 0.5832, 0.9697], ["O", 0.478, 0.9588, 0.691], ["Al", 0.0573, 0.0523, 0.5611], ["O", 0.8016, 0.0541, 0.8091], ["Al", 0.3412, 0.9614, 0.8587], ["O", 0.9942, 0.5137, 0.6272], ["O", 0.2444, 0.9132, 0.8973], ["O", 0.6252, 0.964, 0.8916], ["O", 0.7721, 0.1362, 0.4888], ["O", 0.9231, 0.8542, 0.8857], ["Zr", 0.8667, 0.0608, 0.7437], ["O", 0.0809, 0.735, 0.8294], ["O", 0.4672, 0.2157, 0.76], ["O", 0.1013, 0.2749, 0.6345], ["Zr", 0.5461, 0.1147, 0.7082], ["Zr", 0.9914, 0.1757, 0.8921], ["O", 0.1929, 0.1399, 0.5614], ["Al", 0.66, 0.8505, 0.5722], ["Zr", 0.5592, 0.7966, 0.8948], ["Zr", 0.3095, 0.0181, 0.5897], ["O", 0.5632, 0.8343, 0.764], ["O", 0.9306, 0.1013, 0.5868], ["O", 0.2106, 0.6075, 0.6557], ["O", 0.2795, 0.6052, 0.8604], ["O", 0.3265, 0.3422, 0.6219], ["O", 0.4337, 0.1574, 0.5745], ["O", 0.8458, 0.8726, 0.7246], ["O", 0.0884, 0.5439, 0.4936], ["Zr", 0.388, 0.2534, 0.8174], ["O", 0.8416, 0.4924, 0.5538], ["O", 0.9798, 0.7731, 0.9589], ["Zr", 0.4312, 0.5389, 0.8333], ["O", 0.3993, 0.8496, 0.465], ["O", 0.3579, 0.6317, 0.5546], ["O", 0.861, 0.5986, 0.8539], ["O", 0.5996, 0.4499, 0.7223], ["O", 0.7819, 0.6231, 0.6321], ["O", 0.5606, 0.7855, 0.5315], ["O", 0.3239, 0.9972, 0.7535], ["Al", 0.7178, 0.6578, 0.845], ["O", 0.5645, 0.6292, 0.8596], ["O", 0.69, 0.2332, 0.5822], ["O", 0.8163, 0.1109, 0.8937], ["O", 0.9217, 0.4614, 0.7853], ["Zr", 0.8195, 0.7815, 0.6629], ["O", 0.1318, 0.6254, 0.9908], ["O", 0.2364, 0.9201, 0.8164], ["O", 0.0705, 0.0681, 0.8407], ["O", 0.3222, 0.8491, 0.6354], ["O", 0.4911, 0.2209, 0.9425], ["Zr", 0.6442, 0.5439, 0.6704], ["O", 0.6703, 0.3247, 0.5049], ["O", 0.9543, 0.6751, 0.6945], ["O", 0.2015, 0.4488, 0.5637], ["O", 0.6822, 0.7096, 0.7007], ["Zr", 0.6355, 0.1341, 0.5298], ["O", 0.1628, 0.1052, 0.7125], ["O", 0.0016, 0.1991, 0.7617], ["O", 0.836, 0.5391, 0.9548], ["O", 0.7759, 0.7475, 0.5566], ["O", 0.7238, 0.8097, 0.8245], ["Zr", 0.04, 0.333, 0.8075], ["Al", 0.4584, 0.5199, 0.5413], ["Al", 0.9698, 0.5999, 0.813], ["O", 0.8703, 0.8604, 0.4682], ["O", 0.6197, 0.4208, 0.6247], ["Al", 0.9546, 0.5212, 0.6819], ["O", 0.6983, 0.3538, 0.9345], ["O", 0.6984, 0.5979, 0.7902], ["O", 0.6064, 0.5586, 0.5487], ["Zr", 0.9065, 0.6477, 0.9144], ["Zr", 0.1019, 0.9018, 0.8634], ["O", 0.6345, 0.2264, 0.8526], ["Zr", 0.1626, 0.0711, 0.7793], ["Zr", 0.5034, 0.2737, 0.6236], ["O", 0.4831, 0.7838, 0.9503], ["O", 0.364, 0.9, 0.5515], ["O", 0.354, 0.6579, 0.7891], ["O", 0.726, 0.7325, 0.8991], ["Zr", 0.6963, 0.4077, 0.5621], ["O", 0.6509, 0.1138, 0.9813], ["O", 0.0599, 0.4139, 0.6992], ["O", 0.2167, 0.2439, 0.7948], ["O", 0.0536, 0.5663, 0.9039], ["O", 0.9806, 0.257, 0.9483], ["Zr", 0.027, 0.7846, 0.7391], ["Al", 0.1944, 0.5944, 0.5341], ["O", 0.445, 0.5272, 0.4867], ["O", 0.4801, 0.28, 0.6863], ["Zr", 0.2963, 0.6099, 0.7113], ["Al", 0.1996, 0.6433, 0.8111], ["Zr", 0.299, 0.288, 0.557], ["O", 0.1556, 0.135, 0.9908], ["O", 0.8125, 0.4766, 0.6997], ["Al", 0.6717, 0.6773, 0.5234], ["O", 0.5238, 0.0573, 0.4899], ["O", 0.6154, 0.1406, 0.6495], ["Al", 0.398, 0.7717, 0.5265], ["Al", 0.7651, 0.2062, 0.8229], ["O", 0.6874, 0.0018, 0.5668], ["O", 0.6037, 0.8061, 0.6208], ["O", 0.9033, 0.3672, 0.472], ["O", 0.9028, 0.2648, 0.8414], ["Zr", 0.0517, 0.2336, 0.6915], ["Zr", 0.7769, 0.9477, 0.862], ["O", 0.1106, 0.5083, 0.8188], ["O", 0.711, 0.6561, 0.4719], ["O", 0.3233, 0.0827, 0.6486], ["O", 0.2541, 0.7164, 0.4979], ["O", 0.1268, 0.8536, 0.685], ["Zr", 0.79, 0.0991, 0.6222], ["O", 0.4731, 0.62, 0.6731], ["O", 0.1563, 0.664, 0.7532], ["O", 0.3823, 0.1042, 0.8476], ["O", 0.2883, 0.2865, 0.4947], ["O", 0.2577, 0.4548, 0.9481], ["O", 0.8965, 0.1446, 0.6837], ["O", 0.1053, 0.3132, 0.8699], ["O", 0.4459, 0.8519, 0.8461], ["Zr", 0.3998, 0.8395, 0.7781], ["Zr", 0.6501, 0.1977, 0.9134], ["O", 0.3543, 0.3901, 0.8598], ["Al", 0.4668, 0.3665, 0.735], ["Zr", 0.7546, 0.4444, 0.7594], ["Zr", 0.2775, 0.9675, 0.6913], ["O", 0.4747, 0.4165, 0.7918], ["O", 0.1004, 0.6695, 0.571], ["Zr", 0.1916, 0.4658, 0.8895], ["Zr", 0.9156, 0.6287, 0.5846], ["Al", 0.9416, 0.9127, 0.9391], ["O", 0.1346, 0.9383, 0.5911], ["O", 0.0401, 0.0165, 0.9209], ["O", 0.7884, 0.9399, 0.6417], ["O", 0.8108, 0.9447, 0.9623], ["O", 0.031, 0.015, 0.5076], ["O", 0.96, 0.778, 0.6208], ["Zr", 0.4793, 0.797, 0.6628], ["O", 0.3518, 0.7861, 0.7173], ["Zr", 0.7277, 0.7648, 0.7608]]}, "structure_after_r2scan": {"lattice_angstrom": [[11.361, 0.0, 0.0], [0.0, 11.361, 0.0], [0.0, 0.0, 31.678]], "sites_fractional": [["Ge", 0.9709, 0.9601, 0.4622], ["Ge", 0.3018, 0.2981, 0.4426], ["Ge", 0.0013, 0.496, 0.4519], ["Ge", 0.2693, 0.7677, 0.4472], ["Ge", 0.4837, 0.9796, 0.4487], ["Ge", 0.7551, 0.3281, 0.4613], ["Ge", 0.4464, 0.4641, 0.4392], ["Ge", 0.7701, 0.7529, 0.4413], ["Ge", 0.1277, 0.3747, 0.4061], ["Ge", 0.3755, 0.1241, 0.4053], ["Ge", 0.1202, 0.8816, 0.4088], ["Ge", 0.3673, 0.6255, 0.399], ["Ge", 0.6247, 0.3878, 0.4032], ["Ge", 0.8725, 0.1052, 0.4165], ["Ge", 0.6241, 0.8715, 0.404], ["Ge", 0.8911, 0.6223, 0.4015], ["Ge", 0.9952, 0.2469, 0.3639], ["Ge", 0.2474, 0.0024, 0.3602], ["Ge", 0.0077, 0.754, 0.3586], ["Ge", 0.2417, 0.4985, 0.3568], ["Ge", 0.5048, 0.2464, 0.3596], ["Ge", 0.7476, 0.0017, 0.361], ["Ge", 0.4999, 0.7496, 0.358], ["Ge", 0.755, 0.5058, 0.358], ["Ge", 0.125, 0.125, 0.3138], ["Ge", 0.375, 0.375, 0.3138], ["Ge", 0.125, 0.625, 0.3138], ["Ge", 0.375, 0.875, 0.3138], ["Ge", 0.625, 0.125, 0.3138], ["Ge", 0.875, 0.375, 0.3138], ["Ge", 0.625, 0.625, 0.3138], ["Ge", 0.875, 0.875, 0.3138], ["Ge", 0.0, 0.0, 0.269], ["Ge", 0.25, 0.25, 0.269], ["Ge", 0.0, 0.5, 0.269], ["Ge", 0.25, 0.75, 0.269], ["Ge", 0.5, 0.0, 0.269], ["Ge", 0.75, 0.25, 0.269], ["Ge", 0.5, 0.5, 0.269], ["Ge", 0.75, 0.75, 0.269], ["Ge", 0.125, 0.375, 0.2241], ["Ge", 0.375, 0.125, 0.2241], ["Ge", 0.125, 0.875, 0.2241], ["Ge", 0.375, 0.625, 0.2241], ["Ge", 0.625, 0.375, 0.2241], ["Ge", 0.875, 0.125, 0.2241], ["Ge", 0.625, 0.875, 0.2241], ["Ge", 0.875, 0.625, 0.2241], ["Ge", 0.0, 0.25, 0.1793], ["Ge", 0.25, 0.0, 0.1793], ["Ge", 0.0, 0.75, 0.1793], ["Ge", 0.25, 0.5, 0.1793], ["Ge", 0.5, 0.25, 0.1793], ["Ge", 0.75, 0.0, 0.1793], ["Ge", 0.5, 0.75, 0.1793], ["Ge", 0.75, 0.5, 0.1793], ["Ge", 0.125, 0.125, 0.1345], ["Ge", 0.375, 0.375, 0.1345], ["Ge", 0.125, 0.625, 0.1345], ["Ge", 0.375, 0.875, 0.1345], ["Ge", 0.625, 0.125, 0.1345], ["Ge", 0.875, 0.375, 0.1345], ["Ge", 0.625, 0.625, 0.1345], ["Ge", 0.875, 0.875, 0.1345], ["Ge", 0.996, 0.005, 0.0904], ["Ge", 0.2482, 0.2506, 0.089], ["Ge", 0.9956, 0.5017, 0.0903], ["Ge", 0.2523, 0.7495, 0.0891], ["Ge", 0.5046, 0.9885, 0.0893], ["Ge", 0.75, 0.2538, 0.0873], ["Ge", 0.4993, 0.4983, 0.0875], ["Ge", 0.7581, 0.7435, 0.0894], ["Ge", 0.1172, 0.3732, 0.0449], ["Ge", 0.3773, 0.1154, 0.0472], ["Ge", 0.1146, 0.8698, 0.0475], ["Ge", 0.3645, 0.6145, 0.0427], ["Ge", 0.6262, 0.3787, 0.0395], ["Ge", 0.8735, 0.1244, 0.043], ["Ge", 0.6249, 0.8558, 0.043], ["Ge", 0.8462, 0.5907, 0.0435], ["Ge", 0.0164, 0.2322, 0.9983], ["Ge", 0.2233, 0.0185, 0.0055], ["Ge", 0.9992, 0.7184, 0.0137], ["Ge", 0.2118, 0.5162, 0.9983], ["Ge", 0.5097, 0.2218, 0.0023], ["Ge", 0.7252, 0.0123, 0.0028], ["Ge", 0.5079, 0.7108, 0.9981], ["Ge", 0.6759, 0.4727, 0.97], ["O", 0.9985, 0.9825, 0.7666], ["Zr", 0.1428, 0.4759, 0.623], ["O", 0.8693, 0.7324, 0.7849], ["Zr", 0.1123, 0.7923, 0.6302], ["O", 0.45, 0.3785, 0.5627], ["O", 0.6702, 0.0726, 0.7347], ["O", 0.305, 0.4729, 0.7353], ["O", 0.7113, 0.2889, 0.7766], ["O", 0.5662, 0.5877, 0.9693], ["O", 0.4449, 0.9872, 0.6899], ["Al", 0.0276, 0.0566, 0.5644], ["O", 0.7727, 0.0695, 0.8143], ["Al", 0.3201, 0.0052, 0.8673], ["O", 0.9603, 0.5322, 0.6424], ["O", 0.2187, 0.9514, 0.9042], ["O", 0.5853, 0.999, 0.8979], ["O", 0.7829, 0.1664, 0.4653], ["O", 0.9059, 0.8644, 0.8882], ["Zr", 0.8375, 0.0778, 0.751], ["O", 0.0822, 0.7976, 0.8218], ["O", 0.4503, 0.2383, 0.7642], ["O", 0.0708, 0.327, 0.644], ["Zr", 0.5215, 0.1317, 0.7123], ["Zr", 0.9547, 0.2029, 0.8912], ["O", 0.1588, 0.1478, 0.5642], ["Al", 0.6359, 0.8512, 0.5727], ["Zr", 0.5157, 0.8278, 0.9005], ["Zr", 0.2771, 0.0221, 0.5927], ["O", 0.5254, 0.8699, 0.7682], ["O", 0.9026, 0.1126, 0.5902], ["O", 0.186, 0.6243, 0.6599], ["O", 0.2388, 0.6183, 0.8569], ["O", 0.2945, 0.3739, 0.6221], ["O", 0.3892, 0.1702, 0.5845], ["O", 0.8191, 0.8928, 0.7303], ["O", 0.0691, 0.5694, 0.4932], ["Zr", 0.3897, 0.2747, 0.8246], ["O", 0.8195, 0.4831, 0.5674], ["O", 0.9499, 0.7889, 0.9645], ["Zr", 0.4055, 0.5666, 0.8325], ["O", 0.3908, 0.8591, 0.4687], ["O", 0.3386, 0.6352, 0.5563], ["O", 0.8115, 0.6263, 0.859], ["O", 0.5522, 0.4544, 0.7201], ["O", 0.7489, 0.6431, 0.639], ["O", 0.5423, 0.783, 0.5317], ["O", 0.2953, 0.0215, 0.7549], ["Al", 0.6739, 0.6958, 0.8488], ["O", 0.5237, 0.6637, 0.8656], ["O", 0.6739, 0.224, 0.581], ["O", 0.7736, 0.1398, 0.8929], ["O", 0.8478, 0.4766, 0.7923], ["Zr", 0.7983, 0.8006, 0.6698], ["O", 0.1181, 0.6393, 0.9914], ["O", 0.2228, 0.9838, 0.8238], ["O", 0.0355, 0.0992, 0.8441], ["O", 0.29, 0.8632, 0.6397], ["O", 0.4536, 0.2298, 0.9508], ["Zr", 0.6124, 0.5631, 0.6737], ["O", 0.6723, 0.3216, 0.5088], ["O", 0.9189, 0.6938, 0.7048], ["O", 0.1775, 0.4543, 0.5584], ["O", 0.6404, 0.7453, 0.7027], ["Zr", 0.674, 0.1286, 0.5244], ["O", 0.1319, 0.1321, 0.7165], ["O", 0.974, 0.2158, 0.7673], ["O", 0.7973, 0.553, 0.9506], ["O", 0.7512, 0.7425, 0.5614], ["O", 0.6877, 0.8445, 0.8275], ["Zr", 0.9861, 0.3648, 0.8043], ["Al", 0.4381, 0.5221, 0.5428], ["Al", 0.9003, 0.6074, 0.8139], ["O", 0.8584, 0.8535, 0.4717], ["O", 0.5932, 0.4294, 0.6296], ["Al", 0.9135, 0.5375, 0.6971], ["O", 0.656, 0.3559, 0.9343], ["O", 0.6522, 0.6343, 0.7942], ["O", 0.5884, 0.5555, 0.5497], ["Zr", 0.8807, 0.6679, 0.9166], ["Zr", 0.0805, 0.9384, 0.8655], ["O", 0.5897, 0.2494, 0.8516], ["Zr", 0.1389, 0.1076, 0.7821], ["Zr", 0.462, 0.2896, 0.6274], ["O", 0.4488, 0.7987, 0.9566], ["O", 0.3488, 0.9073, 0.5555], ["O", 0.3269, 0.685, 0.7904], ["O", 0.6877, 0.7818, 0.9012], ["Zr", 0.6693, 0.4042, 0.569], ["O", 0.6285, 0.124, 0.983], ["O", 0.9933, 0.4228, 0.7243], ["O", 0.2163, 0.2554, 0.8012], ["O", 0.0252, 0.5892, 0.9055], ["O", 0.9714, 0.2797, 0.9487], ["Zr", 0.9984, 0.8084, 0.7493], ["Al", 0.1735, 0.6054, 0.5348], ["O", 0.4299, 0.5288, 0.4883], ["O", 0.4208, 0.2825, 0.6884], ["Zr", 0.2741, 0.6322, 0.7161], ["Al", 0.1587, 0.6657, 0.8102], ["Zr", 0.2697, 0.292, 0.5585], ["O", 0.1431, 0.1397, 0.9889], ["O", 0.7606, 0.5099, 0.7109], ["Al", 0.6536, 0.6748, 0.5251], ["O", 0.5456, 0.0645, 0.4903], ["O", 0.5971, 0.1745, 0.6561], ["Al", 0.3803, 0.7789, 0.5297], ["Al", 0.728, 0.2202, 0.8265], ["O", 0.6827, 0.9943, 0.5615], ["O", 0.5618, 0.8253, 0.6198], ["O", 0.8925, 0.3919, 0.4713], ["O", 0.8622, 0.2901, 0.8425], ["Zr", 0.0198, 0.2604, 0.6974], ["Zr", 0.7455, 0.9624, 0.8723], ["O", 0.0476, 0.5474, 0.8181], ["O", 0.7044, 0.6503, 0.4752], ["O", 0.2637, 0.0946, 0.6497], ["O", 0.2387, 0.7297, 0.5004], ["O", 0.0925, 0.8687, 0.6897], ["Zr", 0.7694, 0.1183, 0.6306], ["O", 0.4417, 0.6398, 0.6783], ["O", 0.1276, 0.6781, 0.7532], ["O", 0.3848, 0.1424, 0.8653], ["O", 0.281, 0.2814, 0.4969], ["O", 0.2299, 0.4685, 0.9461], ["O", 0.8682, 0.1642, 0.6879], ["O", 0.0652, 0.3435, 0.8655], ["O", 0.4112, 0.8845, 0.8516], ["Zr", 0.3628, 0.8704, 0.7834], ["Zr", 0.5935, 0.1978, 0.9119], ["O", 0.333, 0.418, 0.8595], ["Al", 0.423, 0.3741, 0.7342], ["Zr", 0.677, 0.4564, 0.7677], ["Zr", 0.2405, 0.985, 0.6946], ["O", 0.486, 0.4426, 0.798], ["O", 0.0824, 0.6532, 0.5807], ["Zr", 0.1608, 0.4827, 0.8887], ["Zr", 0.8842, 0.6307, 0.5944], ["Al", 0.9229, 0.9263, 0.9408], ["O", 0.1043, 0.9403, 0.5926], ["O", 0.0033, 0.043, 0.9221], ["O", 0.7574, 0.9563, 0.6463], ["O", 0.7808, 0.9626, 0.954], ["O", 0.0024, 0.0166, 0.5112], ["O", 0.9328, 0.7862, 0.6257], ["Zr", 0.4572, 0.8193, 0.6676], ["O", 0.3229, 0.8116, 0.7214], ["Zr", 0.6874, 0.797, 0.7642]]}, "definitions": "The barrier for holes is the channel's valence edge less the insulator's, and that for electrons is the insulator's conduction edge less the channel's. By our own rule, the glass's valence edge passes over one filled level for every 20 anions, which in oxides usually puts it 0.2 to 0.7 eV under the highest, and with nitrogen can put it further. Its conduction edge passes over up to as many empty levels that are spread over fewer than ten atoms.", "run_times": ["r²SCAN and HSE06 on the channel's crystal in our DFT code (8 atoms): 44 s on 16 vCPUs (Intel Xeon).", "melt, quench and vibrations of the glass with PET-MAD, 6 runs (114 atoms): 1,701 to 1,749 s each on 4 vCPUs (AMD EPYC).", "r²SCAN relaxation of the glass in our DFT code, 6 runs (114 atoms): 88 to 669 s each on 16 vCPUs (AMD EPYC).", "levels of the glass in our DFT code, once with HSE06 and twice with dielectric-dependent PBE0, 6 runs (114 atoms): 209 to 320 s each on 16 vCPUs (AMD EPYC).", "melt and quench of the insulator on the channel with PET-MAD, 10 runs (235 atoms): 766 to 2,426 s each on 16 vCPUs (AMD EPYC, Intel Xeon).", "r²SCAN relaxation of the stack in our DFT code, 10 runs (235 atoms): 238 to 971 s each on 16 vCPUs (AMD EPYC, Intel Xeon)."]}